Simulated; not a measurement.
{"property": "core-level binding energies and their shifts (XPS)", "surface": "amorphous Ta₂O₅ with 4.7 OH per nm²", "species": "SiMe3(NMe2) ((dimethylamino)trimethylsilane), adsorbed whole. Its N is bonded to 1 Ta of the surface.", "structure_from": "r²SCAN+rVV10 in our DFT code relaxed it, after a search with a learned potential. It's the lowest structure found in which the adsorbate stays whole, but the search also met a lower product of a reaction. In that functional it lies at -1.34 eV from the clean slab and the free adsorbate.", "series": ["Core levels after adsorption of SiMe3(NMe2) on hydroxylated amorphous oxides, changing the oxide"], "slab": "The slab was cut from a glass that the learned potential PET-MAD-S 1.6 quenched from the melt, and that r²SCAN+rVV10 relaxed to zero stress. Its lower part is held, and carries three split water molecules. That potential placed the water, and annealed the slab, and r²SCAN+rVV10 then chose among several forms. Here its cell has 66 O, 24 Ta, 27 H, Si, 5 C and N in all, on 1.27 nm², which makes 0.79 of the added species per nm². This is one patch of 1.3 nm² of one glass, whose sites differ from each other and from other patches'. The clean face is metastable, as a rearranged form of a slab of 102 atoms lies about 1.0 eV lower in r²SCAN+rVV10.", "definition": "A binding energy is the energy that takes one electron out of that atom's core shell, with the other electrons relaxed and the nuclei held, as in the main line of an X-ray photoelectron spectrum (XPS). It counts from the clean face's vacuum level, with the substrate's own lines held where they are on the clean face, as spectra are aligned in practice. A measured spectrum counts from the sample's Fermi level, and so lies several eV lower, so it's the distances between the lines here, the substrate's included, that compare with one. A shift is this line less the other, so that a positive one is a higher binding energy. Its initial-state part is the change in the depth of the shell's Kohn–Sham level without a hole, and its final-state part is the rest, which is negative where the hole is better screened. Satellites, multiplets and vibrations are left out.", "method": "Plane-wave PAW DFT in VASP 6.6.1, in r²SCAN, HSE06 and PBEsol, all on that one structure, with a cutoff of 450 eV, real-space projectors, Gaussian smearing of 0.05 eV, the Γ point, and the Coulomb kernel cut off across the vacuum. The PAW files are O, Ta_pv, H, Si_GW, C and N_GW. Each energy is the difference of two self-consistent total energies, with and without the hole (ΔSCF). The hole is spherical and has no spin, and the rest of the core is frozen. The runs have no spin. The electron leaves the slab. Our own classical correction turns the thin slab, with a hole in every cell, into a thick solid with one hole. It treats the hole as a charge in a layered dielectric (after Komsa and Pasquarello, Phys. Rev. Lett. 110, 095505, 2013), whose permittivity is the slab's own answer to a field in r²SCAN. With a hole the bands' fillings are held, with few or no empty bands, so VASP's warnings of too few bands and of their order are expected. The energy is minimised until a step gains under 3 meV, or for at most 16 steps (twice, if those still gain over 30), in PBEsol from the ground state's orbitals, and then in each other functional from the last one's. That aims at the state which grows out of the ground state, though where the hole pulls an empty level down, electrons can drift into it. Charges are Bader's, from critic2, and count the hole's own. They're only a rough guide to a shift, since a hole makes its atom's basin swell, and the border between two atoms of one element moves easily. So a species' gain of Bader electrons overstates what the hole draws from the slab, most of all where its atom is bonded to the surface. A bond here is a distance within about 0.4 Å of the sum of two covalent radii.", "scale": "The calculation gives only differences, so each functional is made to match one measured line of each element, which no shift depends on: Si 2p3/2 at 107.1 eV in SiH4 gas (our estimate from the 107.3 eV that Ozaki et al., 2016 give for Si 2p, which we take for the doublet's centre); N 1s at 405.52 eV in NH3 gas (as given by Jana and Herbert, 2023); C 1s at 290.84 eV in CH4 gas (as given by Wang and Chong, 2025); Ta 4f7/2 at 21.6 eV from the Fermi level in tantalum (as given by the X-Ray Data Booklet), with HSE06 made to match r²SCAN on TaCl5 gas instead; O 1s at 539.9 eV in H2O gas (as given by Ozaki et al., 2016). ", "known_errors": "Our lab check was on OH, water and small molecules on oxides, half of them on TiO₂. r²SCAN missed 14 measured shifts between two lines of one element in one sample by 0.30 eV on average, or 11% of their mean size (HSE06 by 0.31 eV and PBEsol by 0.29 eV), and by 1.1 at most, and had the right sign in 14 of the 14 of 0.2 eV or more. It missed 4 distances between lines of unlike elements by 0.34 eV on average, or 0.16% (HSE06 by 0.26 eV and PBEsol by 0.53 eV), and by 0.5 at most. That met our own marks. It had no case like this one, with such a species on this sort of substrate, so these values' errors may be larger. A transition metal's own line in a compound is less sure: r²SCAN missed 6 measured shifts of Ti, Cr, Fe and Co between gases by 0.45 eV on average, or 18% (HSE06 by 0.30 eV). The scale of Ta is set in a metallic crystal, and carries over to other materials less well. On such scales r²SCAN's binding energies of gases were off from measurements by -0.1 to +0.1 eV for Sn, -1.2 to -0.3 eV for Ti, -1.1 to -0.3 eV for Cr, +0.3 to +0.4 eV for Fe and +0.2 to +0.9 eV for Co (at most 0.3%), and no other element was tested. A distance between such a line and another element's has that error too, and shifts between like compounds should be surer. On the molecules by which we chose the PAW files, r²SCAN's shifts differed on average from those of all-electron PySCF, whose whole core relaxes, by 0.18 eV for Si (7%; 6 molecules; 0.11 eV in the final-state part alone), 0.04 eV for N (1%; 8 molecules; 0.02 eV in the final-state part alone), 0.05 eV for C (1%; 10 molecules; 0.03 eV in the final-state part alone), 0.19 eV for Ta (6%; 3 molecules; 0.07 eV in the final-state part alone) and 0.03 eV for O (2%; 8 molecules; 0.05 eV in the final-state part alone). In tests on a few insulators and semiconductors, a line moved by 0.03 eV on average and 0.16 at most with the holes twice as far apart, at the same coverage (21 holes, in PBEsol); by 0.03 eV on average and 0.10 at most with a thicker slab (9 holes, in PBEsol); by 0.01 eV on average and 0.08 at most with a finer k-mesh (15 holes, in PBEsol); by 0.03 eV on average and 0.13 at most with a cutoff of 600 eV and exact projectors (9 holes, in r²SCAN). Between our thin slabs of one compound, the distance of the substrate's own lines from each other varies by up to about 0.4 eV (0.7 in SrTiO₃). No shift of a surface species from a free molecule was checked against measurements, and such a one also has the error of the face's vacuum level. The lines are for this coverage, and include the field of the species in the other cells. In three PBEsol tests outside metals, a quarter of the coverage moved a line by 0.14 to 0.37 eV, or 14 to 27% of the species' change to the vacuum level. A line also depends on its structure: bonds 0.02 Å shorter moved one molecule's Hf 4f by 0.22 eV.", "substrate": {"about": "Its own lines are of a hole on one atom near the clean slab's middle, which is only 6 Å under its outermost atoms, moved by their initial-state shifts to the mean of that element's atoms there.", "binding_energy_eV": {"Ta 4f7/2": {"r²SCAN": 31.09, "HSE06": 31.19, "PBEsol": 30.48}, "O 1s": {"r²SCAN": 535.23, "HSE06": 535.32, "PBEsol": 535.34}}, "standard_deviation_of_those_atoms'_levels_in_r²SCAN_eV": {"Ta": 0.24, "O": 0.39}, "electronic_permittivity_in_the_slab's_middle_in_r²SCAN": 4.7, "change_of_the_vacuum_level_from_the_clean_face's_in_r²SCAN_eV": -0.26}, "lines": [{"line": "Si 2p3/2", "atom": "Si1", "which_is": "Si in SiMe3(NMe2), bonded to N and 3 C", "atoms_like_it_with_itself": 1, "bond_lengths_ang": {"N": [1.81], "C": [1.86, 1.87, 1.88]}, "height_over_the_clean_face's_outermost_heavy_atom_ang": -0.4, "binding_energy_eV": {"r²SCAN": 105.24, "HSE06": 105.29, "PBEsol": 105.19}, "shifts": [{"from": "free SiMe3(NMe2)'s Si bonded to N and 3 C", "eV": {"r²SCAN": -0.61, "HSE06": -0.59, "PBEsol": -0.67}, "initial-state_part_in_r²SCAN_eV": 0.5, "final-state_part_in_r²SCAN_eV": -1.11}], "in_r²SCAN": {"bader_charge_without_and_with_the_hole_e": [2.83, 2.05], "species'_gain_of_bader_electrons_with_the_hole": 0.11, "correction_for_the_hole's_images_already_included_eV": 2.67}}, {"line": "N 1s", "atom": "N2", "which_is": "N in SiMe3(NMe2), bonded to 2 C and Si, and to Ta of the surface", "atoms_like_it_with_itself": 1, "bond_lengths_ang": {"C": [1.49, 1.49], "Si": [1.81], "surface Ta": [2.6]}, "height_over_the_clean_face's_outermost_heavy_atom_ang": -1.5, "binding_energy_eV": {"r²SCAN": 403.41, "HSE06": 403.5, "PBEsol": 403.52}, "shifts": [{"from": "free SiMe3(NMe2)'s N bonded to 2 C and Si", "eV": {"r²SCAN": -0.32, "HSE06": -0.27, "PBEsol": -0.37}, "initial-state_part_in_r²SCAN_eV": 1.22, "final-state_part_in_r²SCAN_eV": -1.54}], "in_r²SCAN": {"bader_charge_without_and_with_the_hole_e": [-1.48, -1.31], "species'_gain_of_bader_electrons_with_the_hole": 0.16, "correction_for_the_hole's_images_already_included_eV": 2.53}}, {"line": "C 1s", "atom": "C3", "which_is": "C in SiMe3(NMe2), bonded to 3 H and N", "atoms_like_it_with_itself": 2, "bond_lengths_ang": {"H": [1.09, 1.09, 1.1], "N": [1.49]}, "height_over_the_clean_face's_outermost_heavy_atom_ang": -1.8, "binding_energy_eV": {"r²SCAN": 289.79, "HSE06": 289.84, "PBEsol": 289.72}, "shifts": [{"from": "free SiMe3(NMe2)'s C bonded to 3 H and N", "eV": {"r²SCAN": -1.37, "HSE06": -1.33, "PBEsol": -1.43}, "initial-state_part_in_r²SCAN_eV": 0.09, "final-state_part_in_r²SCAN_eV": -1.46}], "in_r²SCAN": {"bader_charge_without_and_with_the_hole_e": [0.34, -0.79], "species'_gain_of_bader_electrons_with_the_hole": 0.12, "range_of_the_like_atoms'_initial-state_shifts_from_this_one_eV": [0.0, 0.05], "correction_for_the_hole's_images_already_included_eV": 2.48}}, {"line": "C 1s", "atom": "C4", "which_is": "C in SiMe3(NMe2), bonded to 3 H and Si", "atoms_like_it_with_itself": 3, "bond_lengths_ang": {"H": [1.09, 1.09, 1.09], "Si": [1.86]}, "height_over_the_clean_face's_outermost_heavy_atom_ang": 0.4, "binding_energy_eV": {"r²SCAN": 288.74, "HSE06": 288.78, "PBEsol": 288.74}, "shifts": [{"from": "free SiMe3(NMe2)'s C bonded to 3 H and Si", "eV": {"r²SCAN": -0.93, "HSE06": -0.92, "PBEsol": -1.0}, "initial-state_part_in_r²SCAN_eV": 0.17, "final-state_part_in_r²SCAN_eV": -1.1}], "in_r²SCAN": {"bader_charge_without_and_with_the_hole_e": [-0.69, -1.38], "species'_gain_of_bader_electrons_with_the_hole": 0.1, "range_of_the_like_atoms'_initial-state_shifts_from_this_one_eV": [-0.13, 0.18], "correction_for_the_hole's_images_already_included_eV": 2.75}}, {"line": "Ta 4f7/2", "atom": "Ta5", "which_is": "surface Ta bonded to 5 O, and to N of the species", "atoms_like_it_with_itself": 1, "bond_lengths_ang": {"O": [1.88, 1.94, 1.96, 1.96, 1.99], "species N": [2.6]}, "height_over_the_clean_face's_outermost_heavy_atom_ang": -3.7, "binding_energy_eV": {"r²SCAN": 30.8, "HSE06": 30.88, "PBEsol": 30.2}, "shifts": [{"from": "the substrate's own line", "eV": {"r²SCAN": -0.28, "HSE06": -0.31, "PBEsol": -0.28}, "initial-state_part_in_r²SCAN_eV": -0.2, "final-state_part_in_r²SCAN_eV": -0.08}], "in_r²SCAN": {"bader_charge_without_and_with_the_hole_e": [2.92, 2.78], "correction_for_the_hole's_images_already_included_eV": 2.28}}], "agreement_of_the_functionals": {"shifts_whose_sign_they_agree_on": 5, "shifts_whose_sign_they_disagree_on": 0, "their_mean_span": "0.08 eV, or 11% of the shifts' mean size"}, "clean_face's_top_atoms'_binding_energies_in_r²SCAN_eV": ["Ta bonded to 5 O, 3.6 Å deep: 30.95", "Ta bonded to 6 O, 2.8 Å deep: 30.89"], "structure": {"about": "In Å, with z along the outward normal. The atoms with lines are numbered, and the rest of the species and the slab's nearest atoms follow.", "cell_ang": [[11.128, 0.0, 0.0], [-0.443, 11.412, 0.0], [0.0, 0.0, 24.0]], "atoms": ["Si1 0.00 0.00 0.00", "N2 0.42 1.42 -1.05", "C3 -0.86 2.13 -1.34", "C4 1.54 -0.60 0.86", "Ta5 1.62 0.78 -3.27", "C -0.88 -1.30 -1.01", "H -1.11 -0.96 -2.02", "H -0.27 -2.20 -1.09", "H -1.82 -1.58 -0.53", "H 1.33 -1.56 1.34", "H 1.86 0.11 1.62", "H 2.35 -0.78 0.15", "C -1.17 0.58 1.35", "H -2.16 0.83 0.97", "H -0.80 1.45 1.90", "H -1.28 -0.23 2.07", "C 1.29 2.38 -0.34", "H -1.57 1.48 -1.83", "H -0.67 2.98 -1.99", "H -1.30 2.51 -0.41", "H 2.20 1.90 0.01", "H 0.76 2.81 0.53", "H 1.56 3.20 -1.01", "O 2.36 0.14 -4.87", "O -0.17 1.25 -3.84", "O 1.66 -1.01 -2.47", "O 1.76 2.68 -3.77", "O 3.17 1.16 -2.08", "H 4.24 -0.16 0.92", "O -0.96 4.34 -3.73", "H 7.15 -0.76 -0.63", "O 4.19 -1.35 -1.40", "H 0.33 -6.17 -1.13", "O 2.07 -3.30 -0.79", "O -2.71 0.11 -3.83", "O 4.67 0.56 0.45", "O -1.15 -4.35 -2.62", "O 0.98 -5.73 -1.69", "H 1.71 -4.21 -0.83", "O -0.34 -1.03 -4.80", "O -3.45 3.56 -2.80", "O 6.77 -0.26 -1.36", "Ta 0.20 3.10 -4.83", "O 7.34 -2.54 -2.55", "H 4.86 -1.95 -1.05", "Ta 2.77 -2.54 -2.40", "O -1.81 2.45 -5.00"]}, "run_times": ["the ground state of a slab in VASP, in PBEsol and then r²SCAN and then HSE06, with its answer to a field (124 atoms): 2,012 s on 16 vCPUs (AMD EPYC).", "a core hole of a slab in VASP, in PBEsol and then r²SCAN and then HSE06, 5 runs (124 atoms): 841 to 1,795 s each on 16 vCPUs (AMD EPYC, Intel Xeon)."]}